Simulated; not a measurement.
{"reaction": "[Hf(C₂H₄NO₂)₂(OH)₂(H₂O)] ⇌ [Hf(C₂H₄NO₂)₂(OH)₃]⁻ + H⁺", "what": "Loss of a proton from Hf(IV) with 2 × glycinate, at a net charge of 0", "ligand": {"name": "glycinate", "as_a_neutral_molecule": "C₂H₅NO₂", "SMILES_without_its_movable_protons,_and_with_its_donors_numbered": "[NH2:1]CC([O-:2])=[O:3]"}, "about": "An equilibrium in water at 25 °C and infinite dilution, of the sort that decides what wet etches, cleans and polishes dissolve and keep in solution. A complex here has one central atom, and is given in its lowest form found, with whatever number of bound waters that has. Ions and ligands are crossed to fill series, so many of these species would really precipitate, polymerise or react further, or form too slowly to be seen, and none of that is considered.", "series": ["Loss of a proton from M(IV) with 2 × glycinate, at a net charge of 0", "Loss of a proton from Hf(IV) with 2 × L, at a net charge of 0", "Loss of a proton from Hf(IV) with n × glycinate, at a net charge of 0", "Loss of a proton from Hf(IV) with 2 × glycinate, at a net charge of q"], "method": {"solvent": "There are two models of the water, both inside a continuum. The fuller one gives each solute 12 explicit outer waters, beyond any that are bound to its centre. The other has no outer waters. The continuum has no hydrogen bonds, and hydrates small or highly charged ions too weakly, so without outer waters a reaction that neutralises charge is often too favourable by many powers of ten.", "structures": "The learned potential OrbMol-v2, with a cheap continuum and corrections from DFT, searched the number of bound waters, the donors, the protons' places, the shape and the conformation. The lowest forms were then relaxed in B3LYP-D4 by PySCF, in C-PCM water with SMD's radii, with def2-SVP on H to F, def2-TZVP on heavier atoms (less the main groups' f functions), and diffuse functions on N, chalcogens and halogens. They were ranked by their free energy in ωB97M-V, the main method, less 8 kJ/mol for each bound water, which is our estimate of its gain from outer waters. The lowest was given outer waters, as were any close second and any likely form with one or two more bound waters, which may last only among outer ones. The lowest of those was then taken, by that method and the potential's vibrations, or by DFT's own where those were in doubt. It's used in every method. The model with no outer waters uses the form from which that cluster was begun, which needn't be its own lowest. Except under its clusters, a species is described below as it is with no outer waters.", "outer_waters": "The learned potential searched about 250 arrangements of the outer waters on that form, and B3LYP-D4 relaxed the whole of the likeliest cluster in which the solute keeps its protons and ligands. Its vibrations are from one-sided differences of DFT's forces, less the potential's estimate of their anharmonic error. A solute X has the chemical potential of X(H₂O)₁₂, less that of (H₂O)₁₂ at a twelfth of the liquid's concentration. One minimum so stands for the liquid's many arrangements. Bound waters may come off as it relaxes, which leaves more than 12 outer ones, and those further ones are subtracted at water's own chemical potential. The solute's conformation isn't searched again among the waters, so it may keep an inner hydrogen bond that they would really open. A free ligand, or an ion with only water's ligands, usually has the mean of two or three independent searches. Any CCSD(T) value with outer waters is ωB97M-V's, plus what CCSD(T) changes in the reaction without them, in which each proton is for this counted as H₃O⁺ less H₂O. There is none if a species has another form among the waters.", "free_energies": "All methods share the terms for nuclear motion: a rigid rotor with B3LYP-D4's unscaled harmonic vibrations, from differences of its forces, with Grimme's free-rotor entropy for modes under about 100 cm⁻¹. Small imaginary wavenumbers, which waters' nearly free turns often give, count as real. The terms include the spin's multiplicity and the symmetry number, which for a complex and its clusters is that of its donors on the nearest ideal polyhedron, halved if it's chiral and its ligand isn't. A linear complex has the whole molecule's, if that is larger. Other forms, conformers and orbital degeneracy aren't counted. Solutes are at 1 mol/L, and water is the pure liquid.", "stand_ins": "So it searched again, with a closed-shell element standing in for the centre, for the outer waters of [Hf(C₂H₄NO₂)₂(OH)₂(H₂O)], and for the forms and outer waters of [Hf(C₂H₄NO₂)₂(OH)₃]⁻. DFT relaxed both results with the real element, and the second was taken if it was clearly lower or a new form.", "energies": "Final energies are single points by PySCF, in the def2-TZVPD basis with density fitting, in SMD's continuum of water at 25 °C, with SMD18's radii for Br and I and at least 2 Å for each metal. Elements past Kr have def2's scalar-relativistic core potentials, and there is no other relativity, no spin–orbit coupling and no counterpoise correction. The second continuum is C-PCM, with 1.2 times the van der Waals radii (1.32 Å for H, and at least 2.4 Å for metals) and no surface tensions. The values in a vacuum are on the same structures. There most ions with two or more negative charges don't bind their last electrons, which only the basis holds in. CCSD(T) is a composite estimate of its basis limit in a vacuum, with ωB97M-V's solvation energy added: Hartree–Fock in quadruple zeta, MP2's correlation extrapolated from triple and quadruple zeta (both by PySCF), and Psi4's DLPNO-CCSD(T) less its local MP2 in triple zeta, with its normal cut-offs, but for a tight one on pairs and looser ones on triples. The bases are jun-cc-pV(n+d)Z for H, B to F and Al to Cl, cc-pwCVnZ for the d block, and aug-cc-pwCVnZ less its highest diffuse shell for the heavier p block, with core potentials from Cu on. The d block's outer cores and the heavier p block's d shells are correlated, and other cores are frozen. On 14 small reactions of ours, the local approximation was 0.014 eV (0.6% of their mean size) from canonical CCSD(T) on average, and at most 0.04 eV (3%), and bound every complex a little too weakly.", "water": "With outer waters, a water molecule's chemical potential is the step from (H₂O)₁₂ to (H₂O)₁₃, by the means of about 16 searches of each. Without them, it's that of one molecule in the continuum, at 55.34 mol/L.", "protons": "With outer waters, the proton's chemical potential is calculated, as the step from (H₂O)₁₂ to H⁺(H₂O)₁₂. Without them it isn't calculated: its hydration free energy is −1112.5 kJ/mol, which Tissandier and colleagues derived from measurements (as given by Kelly, Cramer and Truhlar, J. Phys. Chem. B 111, 408).", "properties": "Charges, spins and Wiberg's bond orders are of ωB97M-V's orbitals in SMD, in intrinsic atomic orbitals that are built on the free atoms' Hartree–Fock orbitals. The frontier levels are that calculation's too, where the lowest empty one is often a diffuse state, and the dipole is about the centre of mass.", "tests": "Of 464 species that were searched again with twice the starts, 13 came out over 14 kJ/mol lower with outer waters, which is 2.5 powers of ten in a constant, and 13 as much higher. The largest fall was 25 kJ/mol. Of 925 searches of outer waters on ions that had several, 1 ended over 25 kJ/mol above their middle one, or the lower of two. Such a stray is left out, but wouldn't be noticed in a complex with a ligand, which nearly always has only one. In 189 reactions with no outer waters, ωB97M-V/def2-QZVPPD was 2.9 kJ/mol from the main method on average (4.2% of their free energies' mean size). In 189 reactions with no outer waters, ωB97M-V by Psi4 was 0.9 kJ/mol from the main method on average (1.3% of their free energies' mean size).", "runs": "The runs below include those on rival forms, whose warnings needn't apply to the forms that are used."}, "results": [{"model": "with 12 outer waters", "equation": "[Hf(C₂H₄NO₂)₂(OH)₂(H₂O)] ⇌ [Hf(C₂H₄NO₂)₂(OH)₃]⁻ + H⁺", "known_error": "Against 183 pKa values of complexes and oxoacids that were measured, or follow from measured constants, ωB97M-V's values with 12 outer waters were 1.6 powers of ten off on average (26% of their mean size), with a mean error of −0.3. The other methods' average misses were: PBE0-D3(BJ) 2.2, r²SCAN-D4 2.6, CCSD(T) 2.1 (on 81). Between like-charged cases that differ only in the ion or the ligand, the 1548 changes were off by 55% of their measured mean size, and 90% of the 1221 of a power of ten or more had the right sign. Within one oxidation state, the 563 changes were off by 80% of their measured mean size, and 85% of the 362 of a power of ten or more had the right sign. The check of ωB97M-V, whose marks were 2 powers of ten, 50% and 85%, was missed. For the 50 with this case's charges, the mean error was −1.0, with a standard deviation of 2.2. Too few have this ion or this ligand to give an error for those.", "scatter": "Independent searches of one solute's outer waters scatter by about 6 kJ/mol, which here is a standard deviation of about 1.4 in the value.", "pKa": {"ωB97M-V": 6.5, "PBE0-D3(BJ)": 5.9, "r²SCAN-D4": 4.8, "CCSD(T)": 7.2}, "agreement": "The 4 methods agree in sign, and span 2.4, or 37% of ωB97M-V's value. They share the structures and the model of the water, whose errors aren't in that spread."}, {"model": "with no outer waters", "equation": "[Hf(C₂H₄NO₂)₂(OH)₂(H₂O)] ⇌ [Hf(C₂H₄NO₂)₂(OH)₃]⁻ + H⁺", "known_error": "Against 184 pKa values of complexes and oxoacids that were measured, or follow from measured constants, ωB97M-V's values with no outer waters were 3.7 powers of ten off on average (61% of their mean size), with a mean error of −1.6. The other methods' average misses were: PBE0-D3(BJ) 3.7, r²SCAN-D4 3.6, LC-ωPBE-D3(BJ) 3.8, CCSD(T) 4.3 (on 98). Between like-charged cases that differ only in the ion or the ligand, the 1583 changes were off by 91% of their measured mean size, and 87% of the 1256 of a power of ten or more had the right sign. Within one oxidation state, the 564 changes were off by 118% of their measured mean size, and 85% of the 363 of a power of ten or more had the right sign. The check of ωB97M-V, whose marks were 2 powers of ten, 50% and 85%, was missed. For the 51 with this case's charges, the mean error was −1.4, with a standard deviation of 3.9. Too few have this ion or this ligand to give an error for those.", "pKa": {"ωB97M-V": 4.3, "PBE0-D3(BJ)": 7.2, "r²SCAN-D4": 5.8, "LC-ωPBE-D3(BJ)": 7.2, "CCSD(T)": 6.7}, "agreement": "The 5 methods agree in sign, and span 2.9, or 67% of ωB97M-V's value. They share the structures and the model of the water, whose errors aren't in that spread.", "in_another_continuum": {"ωB97M-V in C-PCM": 4.6}}], "free_energy's_parts_kJ_per_mol": {"ωB97M-V energy in a vacuum": 1286.8, "ωB97M-V SMD solvation": -104.2, "the protons' cited hydration": -1112.5, "B3LYP-D4 nuclear motion, with spin and symmetry": -45.3, "total with no outer waters": 24.7, "ωB97M-V change to the model with outer waters": 12.2, "total with 12 outer waters": 36.9}, "species": [{"species": "[Hf(C₂H₄NO₂)₂(OH)₂(H₂O)]", "spin": "singlet", "coordination_number": 7, "shape": "pentagonal bipyramidal", "opposite_each_other": ["OH and OH"], "bonds_to_the_centre": [{"donor": "carboxyl O of C₂H₄NO₂", "B3LYP-D4_lengths_Å": [2.164, 2.208], "ωB97M-V_bond_orders": [0.49, 0.45]}, {"donor": "amine N of C₂H₄NO₂", "B3LYP-D4_lengths_Å": [2.356, 2.396], "ωB97M-V_bond_orders": [0.39, 0.35]}, {"donor": "OH", "B3LYP-D4_lengths_Å": [2.005, 2.012], "ωB97M-V_bond_orders": [0.84, 0.83]}, {"donor": "H₂O", "B3LYP-D4_lengths_Å": [2.319], "ωB97M-V_bond_orders": [0.33]}], "ωB97M-V_charges_e": {"Hf": 1.64, "C₂H₄NO₂, on average": -0.45, "H₂O": 0.2, "OH, on average": -0.47}, "most_positive_proton": {"on": "O", "ωB97M-V_charge_e": 0.438, "B3LYP-D4_bond_length_Å": 0.971}, "ωB97M-V_levels_eV": {"highest filled": -10.216, "lowest empty": 0.655}, "ωB97M-V_dipole_D": 12.18, "ωB97M-V_SMD_solvation_energy_kJ_per_mol": -224.0, "CCSD_T1_diagnostic": 0.0155, "B3LYP-D4_zero_point_energy_kJ_per_mol": 495.4, "symmetry_number": 1, "searched": {"relaxations by the learned potential": 264, "constitutions ranked by DFT": 32, "forms that DFT began to relax": 9}, "other_forms": [{"form": "[Hf(C₂H₄NO₂)(C₂H₅NO₂)(OH)₃]", "spin": "singlet", "shape": "octahedral", "donors": {"amine N of C₂H₄NO₂": 1, "carboxyl O of C₂H₄NO₂": 1, "carboxyl O of C₂H₅NO₂": 1, "OH": 3}, "the_ligands'_movable_protons_are_on": {"amine N": 1}, "free_energy_above_it_with_no_outer_waters_kJ_per_mol": {"ωB97M-V": 2.0, "PBE0-D3(BJ)": -6.2, "r²SCAN-D4": -5.3, "LC-ωPBE-D3(BJ)": -2.0}}, {"form": "[Hf(C₂H₄NO₂)(C₂H₅NO₂)(OH)₃(H₂O)]", "spin": "singlet", "shape": "capped octahedral", "donors": {"carboxyl O of C₂H₅NO₂": 1, "amine N of C₂H₄NO₂": 1, "carboxyl O of C₂H₄NO₂": 1, "H₂O": 1, "OH": 3}, "the_ligands'_movable_protons_are_on": {"amine N": 1}, "free_energy_above_it_with_no_outer_waters_kJ_per_mol": {"ωB97M-V": 20.3, "PBE0-D3(BJ)": 20.3, "r²SCAN-D4": 11.4, "LC-ωPBE-D3(BJ)": 25.4}}], "B3LYP-D4_harmonic_wavenumbers_cm⁻¹": "32 49 61 73 85 85 107 112 126 138 170 178 182 192 210 222 230 251 262 266 277 294 310 403 417 425 498 501 511 574 579 584 586 592 601 722 723 926 931 942 948 1071 1073 1084 1094 1160 1165 1314 1314 1342 1349 1385 1392 1428 1433 1570 1583 1586 1646 1664 3071 3073 3129 3132 3476 3483 3546 3554 3748 3824 3874 3884", "B3LYP-D4_atoms_Å": "Hf 0.000 0.000 0.000; N -1.843 1.521 0.178; C -2.820 1.101 1.193; C -2.141 0.240 2.249; O -0.985 -0.239 1.912; O -2.691 0.007 3.328; H -2.303 1.661 -0.723; H -1.440 2.427 0.433; H -3.589 0.473 0.718; H -3.331 1.948 1.674; N 1.213 -1.576 1.264; C 2.556 -1.867 0.740; C 2.609 -1.572 -0.754; O 1.635 -0.862 -1.207; O 3.555 -1.981 -1.441; H 1.257 -1.277 2.241; H 0.640 -2.426 1.264; H 2.870 -2.904 0.931; H 3.286 -1.201 1.226; O -0.057 1.143 -2.016; O 1.192 1.515 0.549; O -1.263 -1.258 -0.933; H -0.825 1.018 -2.597; H 0.122 2.097 -2.003; H 1.724 2.260 0.248; H -1.522 -1.517 -1.825", "forms_compared_with_outer_waters": {"about": "Each is from its own search, and as DFT left it. Their free energies are by ωB97M-V and the learned potential's vibrations, and are unsure by about 10 kJ/mol. ", "forms": [{"form": "[Hf(C₂H₄NO₂)₂(OH)₂(H₂O)]", "spin": "singlet", "shape": "pentagonal bipyramidal", "donors": {"amine N of C₂H₄NO₂": 2, "carboxyl O of C₂H₄NO₂": 2, "H₂O": 1, "OH": 2}, "free_energy_kJ_per_mol": 0}, {"form": "[Hf(C₂H₄NO₂)(C₂H₅NO₂)(OH)₃]", "spin": "singlet", "shape": "octahedral", "donors": {"amine N of C₂H₄NO₂": 1, "carboxyl O of C₂H₄NO₂": 1, "carboxyl O of C₂H₅NO₂": 1, "OH": 3}, "the_ligands'_movable_protons_are_on": {"amine N": 1}, "free_energy_kJ_per_mol": 11}, {"form": "[Hf(C₂H₄NO₂)(C₂H₅NO₂)(OH)₃(H₂O)]", "spin": "singlet", "shape": "capped octahedral", "donors": {"carboxyl O of C₂H₅NO₂": 1, "amine N of C₂H₄NO₂": 1, "carboxyl O of C₂H₄NO₂": 1, "H₂O": 1, "OH": 3}, "the_ligands'_movable_protons_are_on": {"amine N": 1}, "free_energy_kJ_per_mol": 22}]}, "its_clusters_with_outer_waters": [{"hydrogen_bonds_given_to_the_outer_waters": 7, "hydrogen_bonds_taken_from_them": 7, "ωB97M-V_charge_on_them_e": -0.12, "B3LYP-D4_bonds_to_the_centre_Å": {"carboxyl O of C₂H₄NO₂": [2.148, 2.21], "amine N of C₂H₄NO₂": [2.355, 2.368], "OH": [2.058, 2.079], "H₂O": [2.228]}, "ωB97M-V_chemical_potential_less_that_with_no_outer_waters_kJ_per_mol": -33.7}], "the_first_cluster's_B3LYP-D4_atoms_Å": "Hf 0.000 0.000 0.000; N -2.236 0.755 0.188; C -3.023 0.006 1.177; C -2.089 -0.594 2.215; O -0.864 -0.728 1.827; O -2.487 -0.940 3.334; H -2.682 0.705 -0.732; H -2.214 1.749 0.458; H -3.535 -0.835 0.685; H -3.787 0.624 1.671; N 1.308 -1.792 0.789; C 2.408 -2.200 -0.091; C 2.737 -1.078 -1.059; O 1.912 -0.104 -1.103; O 3.750 -1.153 -1.786; H 1.666 -1.446 1.689; H 0.700 -2.585 1.007; H 2.101 -3.066 -0.696; H 3.313 -2.489 0.464; O -0.212 1.686 -1.441; O 0.893 1.479 1.157; O -0.778 -1.284 -1.407; H -0.498 1.541 -2.382; H 0.548 2.335 -1.427; H 1.423 2.161 0.715; H -1.624 -1.069 -1.852; O 3.026 0.117 -4.061; H 3.421 -0.327 -3.267; H 3.553 -0.180 -4.818; O -1.451 -3.607 -0.079; H -1.672 -3.302 0.814; H -1.212 -2.778 -0.564; O -1.073 1.119 -3.924; H -0.488 0.332 -4.104; H -0.984 1.718 -4.681; O -3.105 -0.180 -2.605; H -3.722 -0.677 -3.162; H -2.539 0.332 -3.225; O -0.486 2.514 3.191; H 0.075 2.155 2.443; H 0.032 3.237 3.576; O -0.277 0.263 4.857; H -0.974 -0.320 4.499; H -0.400 1.099 4.351; O 1.884 3.277 -1.174; H 2.439 3.133 -1.986; H 1.694 4.227 -1.157; O 2.100 0.003 3.233; H 1.339 -0.033 3.850; H 1.775 0.592 2.514; O 0.458 -1.079 -3.927; H 0.201 -1.213 -2.985; H 1.369 -0.711 -3.921; O 5.498 -3.286 -1.647; H 6.217 -2.998 -1.066; H 4.874 -2.523 -1.667; O 3.337 2.774 -3.414; H 3.019 3.303 -4.161; H 3.216 1.833 -3.694; O -2.411 3.474 1.445; H -1.981 4.176 0.934; H -1.740 3.207 2.118"}, {"species": "[Hf(C₂H₄NO₂)₂(OH)₃]⁻", "spin": "singlet", "coordination_number": 7, "shape": "pentagonal bipyramidal", "opposite_each_other": ["OH and OH", "amine N of C₂H₄NO₂ and carboxyl O of C₂H₄NO₂"], "bonds_to_the_centre": [{"donor": "carboxyl O of C₂H₄NO₂", "B3LYP-D4_lengths_Å": [2.228, 2.253], "ωB97M-V_bond_orders": [0.43, 0.4]}, {"donor": "amine N of C₂H₄NO₂", "B3LYP-D4_lengths_Å": [2.394, 2.407], "ωB97M-V_bond_orders": [0.34, 0.33]}, {"donor": "OH", "B3LYP-D4_lengths_Å": [2.056, 2.06, 2.072], "ωB97M-V_bond_orders": [0.73, 0.73, 0.73]}], "ωB97M-V_charges_e": {"Hf": 1.62, "C₂H₄NO₂, on average": -0.51, "OH, on average": -0.54}, "most_positive_proton": {"on": "O", "ωB97M-V_charge_e": 0.384, "B3LYP-D4_bond_length_Å": 0.965}, "ωB97M-V_levels_eV": {"highest filled": -10.052, "lowest empty": 0.811}, "ωB97M-V_dipole_D": 6.17, "ωB97M-V_SMD_solvation_energy_kJ_per_mol": -328.3, "CCSD_T1_diagnostic": 0.0159, "B3LYP-D4_zero_point_energy_kJ_per_mol": 464.6, "symmetry_number": 1, "searched": {"relaxations by the learned potential": 528, "constitutions ranked by DFT": 64, "forms that DFT began to relax": 17}, "B3LYP-D4_harmonic_wavenumbers_cm⁻¹": "32 59 65 83 90 108 118 131 153 164 187 206 212 218 228 239 255 264 275 346 381 400 408 413 469 491 494 498 551 572 574 586 590 623 721 722 922 925 937 940 1052 1058 1088 1089 1155 1156 1311 1312 1348 1351 1393 1400 1431 1437 1586 1588 1631 1640 3066 3067 3122 3124 3485 3488 3558 3561 3824 3847 3850", "B3LYP-D4_atoms_Å": "Hf 0.000 0.000 0.000; N 0.786 -2.076 -0.930; C 2.234 -2.100 -1.166; C 2.937 -1.149 -0.205; O 2.180 -0.280 0.367; O 4.164 -1.222 -0.039; H 0.272 -2.285 -1.788; H 0.524 -2.804 -0.261; H 2.443 -1.736 -2.184; H 2.669 -3.107 -1.079; N -1.990 1.323 0.140; C -3.031 0.954 -0.827; C -2.885 -0.512 -1.222; O -1.762 -1.056 -0.925; O -3.810 -1.090 -1.816; H -2.334 1.200 1.096; H -1.747 2.312 0.058; H -4.049 1.141 -0.456; H -2.898 1.546 -1.746; O 0.314 0.751 -1.888; O -0.522 -1.105 1.658; O 0.512 1.706 1.058; H 0.012 0.358 -2.717; H -1.049 -1.914 1.647; H 1.437 1.723 1.339", "its_clusters_with_outer_waters": [{"hydrogen_bonds_given_to_the_outer_waters": 3, "hydrogen_bonds_taken_from_them": 9, "ωB97M-V_charge_on_them_e": -0.51, "B3LYP-D4_bonds_to_the_centre_Å": {"carboxyl O of C₂H₄NO₂": [2.219, 2.243], "amine N of C₂H₄NO₂": [2.378, 2.39], "OH": [2.058, 2.093, 2.094]}, "ωB97M-V_chemical_potential_less_that_with_no_outer_waters_kJ_per_mol": -28.6}], "the_first_cluster's_B3LYP-D4_atoms_Å": "Hf 0.000 0.000 0.000; N 0.746 -1.938 -1.159; C 2.203 -2.017 -1.289; C 2.872 -1.279 -0.140; O 2.122 -0.433 0.484; O 4.064 -1.481 0.127; H 0.300 -1.940 -2.082; H 0.398 -2.757 -0.655; H 2.516 -1.513 -2.216; H 2.576 -3.051 -1.331; N -1.995 1.260 0.381; C -3.127 0.871 -0.471; C -2.955 -0.554 -0.965; O -1.805 -1.085 -0.771; O -3.892 -1.132 -1.547; H -2.229 1.128 1.367; H -1.798 2.255 0.270; H -4.097 0.969 0.038; H -3.152 1.518 -1.361; O 0.072 0.805 -1.892; O -0.477 -1.070 1.735; O 0.635 1.799 0.864; H -0.187 0.243 -2.647; H -1.407 -1.338 1.889; H 1.584 1.842 1.047; O 0.359 -0.279 4.119; H 0.032 -0.639 3.240; H 0.191 -0.971 4.776; O -2.793 -2.845 -3.382; H -2.482 -3.642 -2.926; H -3.238 -2.312 -2.676; O -0.970 3.269 -2.263; H -0.605 2.350 -2.144; H -0.747 3.717 -1.415; O -0.587 -1.238 -3.805; H -0.285 -1.343 -4.719; H -1.381 -1.821 -3.718; O -0.479 2.322 3.350; H -0.287 1.484 3.814; H -0.095 2.170 2.454; O 0.423 4.395 -4.319; H -0.060 3.988 -3.553; H 1.360 4.316 -4.088; O 2.851 0.390 3.102; H 2.646 0.157 2.171; H 2.030 0.143 3.584; O 0.366 -3.633 1.503; H 0.137 -2.682 1.684; H 0.381 -4.066 2.369; O -0.120 4.284 0.197; H -0.788 4.555 0.844; H 0.171 3.375 0.488; O 4.923 -1.459 2.818; H 4.718 -1.506 1.860; H 4.238 -0.829 3.134; O -3.141 -2.040 2.071; H -3.285 -2.488 2.917; H -2.909 -2.758 1.437; O -2.102 -3.743 0.104; H -1.250 -3.866 0.578; H -1.976 -2.897 -0.377"}], "run_times": ["a search by a learned potential (OrbMol-v2, with a cheap continuum), with single points and forces by B3LYP-D4 in C-PCM water in PySCF, 2 runs (34 to 35 atoms): 790 to 1,342 s each on 16 vCPUs (AMD EPYC).", "relaxation of the likeliest forms by B3LYP-D4 in C-PCM water, in PySCF, 3 runs (28 to 29 atoms): 844 to 1,009 s each on 16 vCPUs (AMD EPYC).", "a search by a learned potential (OrbMol-v2, with a cheap continuum), with single points by B3LYP-D4 in C-PCM water in PySCF (3 atoms): 18 s on 8 vCPUs (AMD EPYC).", "relaxation of the likeliest forms by B3LYP-D4 in C-PCM water, in PySCF (3 atoms): 17 s on 4 vCPUs (AMD EPYC).", "vibrations by B3LYP-D4 in C-PCM water, in PySCF (3 atoms): 5 s on 4 vCPUs (AMD EPYC).", "def2-TZVPD single points in PySCF, in four functionals in SMD water, and in ωB97M-V also in C-PCM and a vacuum (3 atoms): 11 s on 4 vCPUs (AMD EPYC).", "def2-TZVPD single points in PySCF, in four functionals in SMD water, and in ωB97M-V also in C-PCM and a vacuum, 8 runs (25 to 29 atoms): 506 to 1,093 s each on 8 vCPUs (AMD EPYC, Intel Xeon).", "vibrations by B3LYP-D4 in C-PCM water, in PySCF, 4 runs (25 to 29 atoms): 814 to 1,517 s each on 16 vCPUs (AMD EPYC, Intel Xeon).", "a search for forms with more bound waters by a learned potential (OrbMol-v2, with a cheap continuum), with single points by B3LYP-D4 in C-PCM water in PySCF, 2 runs (28 to 29 atoms): 75 to 116 s each on 8 vCPUs (AMD EPYC, Intel Xeon).", "a search of outer waters by a learned potential (OrbMol-v2, with a cheap continuum), 4 runs (61 to 65 atoms): 1,009 to 1,461 s each on 32 vCPUs (AMD EPYC, Intel Xeon).", "relaxation with outer waters by B3LYP-D4 in C-PCM water, in PySCF, 8 runs (61 to 65 atoms): 1,114 to 2,275 s each on 32 vCPUs (AMD EPYC, Intel Xeon).", "a search of outer waters by a learned potential (OrbMol-v2, with a cheap continuum), with a closed-shell stand-in for the centre, 4 runs (61 to 65 atoms): 1,719 to 2,440 s each on 32 vCPUs (AMD EPYC).", "def2-TZVPD single points in PySCF, in three functionals in SMD water, 4 runs (61 to 65 atoms): 1,112 to 1,628 s each on 32 vCPUs (AMD EPYC).", "vibrations with outer waters by B3LYP-D4 in C-PCM water, in PySCF, 6 runs (61 to 62 atoms): 3,985 to 10,720 s each on 32 vCPUs (AMD EPYC, Intel Xeon).", "a search by a learned potential (OrbMol-v2, with a cheap continuum and a closed-shell stand-in for the centre), with single points and forces by B3LYP-D4 in C-PCM water in PySCF (34 atoms): 1,073 s on 16 vCPUs (Intel Xeon)."]}